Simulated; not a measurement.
{"title": "Diffusion of Ag through Nb, as an interstitial", "series": ["Ag in elemental metals, between the sites", "Guests in Nb, between the sites"], "method": "Plane-wave PAW DFT in our DFT code, in a neutral periodic cell of the ideal crystal, of fixed size, at 0 K, with no zero-point energy or spin–orbit coupling. The learned potential PET-OMat-S 1.0 proposed starting structures, and gives none of the values. r²SCAN relaxed them with quicker settings: a 2×2×2 k-mesh, a smearing of 0.2 eV, coarser grids, larger cores for a host's late metals, and plane waves that fade out around 390 eV. r²SCAN's energies are single points at those structures, on a 5×5×5 mesh (interpolated from a coarser one) with that cutoff at 450 eV and a search for lower electronic and magnetic states, and are extrapolated from a smearing of 0.1 eV to none. PBEsol, RPBE and optB86b-vdW gave single points on the coarse mesh, with spin only where r²SCAN has moments and with those structures stretched to each one's own lattice, and take r²SCAN's correction for the mesh. As a second code, VASP repeated r²SCAN's single points on the coarse mesh, at 600 eV and with its own PAW datasets, and takes the same correction. It's left out where its run seems to have lost the guest's moment, or didn't converge.", "search": "The potential found 5 forms and tried 28 paths between them. r²SCAN then made 11 relaxations, screened the saddles that could matter by single points, and made 7 climbing-image elastic bands, from bent starts. No saddle's vibrations were calculated. The search lets the guest push out a host atom that stays near, but adds no other defect to the ideal crystal. This is diffusion through the perfect lattice, while in a real film grain boundaries are often much faster.", "definitions": "The migration barrier is the highest saddle of the lowest path found on which the guest can travel without end, over the defect's lowest form. The highest saddle over the guest's own element is the solution energy plus the barrier. The guest comes from face-centred cubic Ag. A relaxation volume is by how much the defect would swell a free crystal, and directions are on the conventional cell's three axes.", "known_errors": "Against measurements, the main method's activation energies, by the lower of both routes, were 24% off on average (0.28 eV, and at worst 56% too low, for Ni in Zr) for 5 fast diffusers in Ti and Zr. Differences between guests in one host were off by 0.26 eV, which is 26% of their mean size, and 6 of the 6 over 0.3 eV had the right sign. That misses our mark for the values. The barrier wasn't checked apart from the other terms. In tests, a final mesh 1.6 times as dense moved 9 barriers by 0.01 eV on average (0.4% of their size, and 0.03 eV at most), and 21 vacancies' formation energies by 0.03 eV on average (1.4% of their size, and 0.13 eV at most). Cells of twice the size moved 14 barriers by 0.09 eV on average (3.0% of their size, and 0.39 eV at most), and 12 vacancies' formation energies by 0.07 eV on average (2.3% of their size, and 0.29 eV at most). VASP in our DFT code's place moved 7 barriers by 0.01 eV on average (0.3% of their size, and 0.02 eV at most), and 4 vacancies' formation energies by 0.01 eV on average (0.3% of their size, and 0.02 eV at most). The search can miss a lower path or form. Of 53 routes that a test searched again, twice as hard and with other potentials, 4 ended with a saddle or a resting form over 0.1 eV lower, and 2 with one that much higher, by up to 23% of the barrier. ", "host": {"name": "Nb", "structure": "body-centred cubic", "space_group": "Im-3m (229)", "r²SCAN lattice constants, Å": [3.304, 3.304, 3.304], "r²SCAN bulk modulus, GPa": 175, "supercell": "108 sites, at least 14.02 Å from their images"}, "values": {"migration barrier, eV": {"r²SCAN": 0.19, "PBEsol": 0.2, "RPBE": 0.17, "optB86b-vdW": 0.19, "r²SCAN in VASP": 0.19}, "solution energy, eV": {"r²SCAN": 4.1, "PBEsol": 4.36, "RPBE": 4.21, "optB86b-vdW": 4.32, "r²SCAN in VASP": 4.11}, "highest saddle over the guest's own element, eV": {"r²SCAN": 4.29, "PBEsol": 4.56, "RPBE": 4.38, "optB86b-vdW": 4.51, "r²SCAN in VASP": 4.3}, "highest saddle over the guest on a host's site, eV": {"r²SCAN": 3.79, "PBEsol": 4.15, "RPBE": 3.85, "optB86b-vdW": 4.06, "r²SCAN in VASP": 3.8}, "directions": "That barrier is for travel in all three dimensions.", "agreement": "r²SCAN, PBEsol, RPBE and optB86b-vdW put the migration barrier from 0.17 to 0.20 eV, a spread of 16% of r²SCAN's value."}, "rates": {"about": "Each is log₁₀ of a rate in s⁻¹, as ν exp(−E/kT) with that functional's energy. ν is 2.4 THz, the frequency in a sine-shaped well of the limiting hop's r²SCAN height, length and mass. That leaves out the entropy and the number of equivalent hops, which can add two or more decades, and an error of 0.1 eV is 0.75 decades at 400 °C. Where the barrier is under a few kT, this law doesn't hold.", "one interstitial's passages over the highest saddle": {"100 °C": {"r²SCAN": 9.8, "PBEsol": 9.6, "RPBE": 10.1, "optB86b-vdW": 9.9}, "400 °C": {"r²SCAN": 11.0, "PBEsol": 10.9, "RPBE": 11.1, "optB86b-vdW": 11.0}, "800 °C": {"r²SCAN": 11.5, "PBEsol": 11.4, "RPBE": 11.6, "optB86b-vdW": 11.5}}}, "the lowest form, in r²SCAN": {"form": "The guest lies off the sites, 1.16 Å from the nearest. Empty or shared site: Nb (1.2 Å from the guest). An atom of Nb lies off the sites, 2.42 Å from the guest.", "guest's nearest atoms' distances, Å": {"Nb": [2.42, 2.55, 2.55, 2.76, 2.76, 3.06, 3.06, 3.07, 3.07]}, "guest's Bader charge, e": -1.2, "guest's Bader volume, Å³": 19.5, "guest's moment, μB": 0.0, "relaxation volume, Å³": 26.5, "atoms around the guest (x y z from it, Å)": "Nb 1.71 0.00 -1.71; Nb -1.09 -2.03 1.08; Nb -1.08 2.03 1.09; Nb -2.63 0.00 -0.82; Nb 0.82 0.00 2.64; Nb -0.79 -1.64 -2.46; Nb 2.46 1.64 0.79; Nb -0.79 1.64 -2.47; Nb 2.48 -1.64 0.79; Nb 0.82 -3.29 -0.82; Nb 0.82 3.30 -0.82"}, "the highest saddle, in r²SCAN": {"on a hop in which": "the guest moves 1.18 Å", "guest's nearest atoms' distances, Å": {"Nb": [2.45, 2.45, 2.66, 2.66, 2.83, 2.85, 3.08, 3.08]}, "guest's Bader charge, e": -1.19, "guest's Bader volume, Å³": 19.6, "guest's moment, μB": 0.0, "relaxation volume, Å³": 27.2, "atoms around the guest (x y z from it, Å)": "Nb -1.35 -0.91 -1.83; Nb 1.39 1.80 0.91; Nb -0.87 -0.60 2.44; Nb 0.91 -2.43 0.60; Nb -2.54 1.12 0.55; Nb 2.57 -0.54 -1.12; Nb -0.80 2.77 -1.09; Nb 0.83 1.10 -2.76; Nb -2.45 -2.20 0.51; Nb 2.50 -0.51 2.21"}, "path": {"about": "Energies here are r²SCAN's with the quicker settings, over form A, which is the lowest with the final ones. These hops can be repeated without end, and each round advances the guest by 0.95 Å along [1 1 1] on average.", "forms": {"A": {"energy, eV": 0.0, "form": "The guest lies off the sites, 1.16 Å from the nearest. Empty or shared site: Nb (1.2 Å from the guest). An atom of Nb lies off the sites, 2.42 Å from the guest."}}, "hops": [{"from": "A", "to": "A", "in which": "the guest moves 1.18 Å", "top, eV": 0.19}]}, "run_times": ["r²SCAN relaxation of the perfect supercell, in our DFT code (108 atoms): 98 s on 16 vCPUs (AMD EPYC).", "r²SCAN single points at the full cutoff, on the fine mesh with a search for lower electronic states, and on the coarse mesh, in our DFT code, 3 runs (108 to 109 atoms): 847 to 2,103 s each on 16 vCPUs (AMD EPYC, Intel Xeon).", "single points in PBEsol, RPBE, optB86b-vdW, in our DFT code, 2 runs (108 to 109 atoms): 233 to 1,890 s each on 8 vCPUs (AMD EPYC, Intel Xeon).", "relaxations of a reference crystal or molecule in each functional, in our DFT code, 4 runs (1 atoms): 4 to 16 s each on 8 vCPUs (AMD EPYC, Intel Xeon).", "a search for forms and paths with the learned potential PET-OMat-S 1.0, which only proposes structures (109 atoms): 197 s on 8 vCPUs (Intel Xeon).", "a stretch of the search for the lowest path, which is many r²SCAN relaxations and elastic bands, in our DFT code, 3 runs (109 atoms): 2,070 to 3,629 s each on 16 vCPUs (AMD EPYC, Intel Xeon)."]}